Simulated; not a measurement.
{"formula": "Cu3Al", "space_group": "Pmmn", "property": "dilute substitutional solute", "of": {"solute": "V"}, "method": {"name": "r²SCAN supercell, relaxed in a fixed cell and corrected for its strain", "program": "dft", "known_error": "In pure non-magnetic metals, plain r²SCAN missed 22 measured heats of solution by 0.13 eV on average and up to 0.5, 32 changes of volume by 0.6 Å³ and up to 3.8, with transition metals' the worst, and 18 bindings with a vacancy by 0.07 eV and up to 0.2, and all three heats at saturation were 0.3 to 0.7 eV too high; no compound was checked."}, "notes": ["One atom of V took the place of one of Al or Cu in a supercell of 64 atoms that repeats every 9.8 Å, and the atoms were relaxed in the fixed cell. Each of three unlike sites was calculated.", "An element's sites are numbered in the order in which the structure lists them."], "structure": {"origin_choice": 2, "cell": {"a": 4.189, "b": 5.119, "c": 4.492}, "sites": [["Cu", "2a", 0.25, 0.25, 0.1661], ["Cu", "4e", 0.25, 0.0009, 0.6627], ["Al", "2b", 0.25, 0.75, 0.1632]], "relaxed_in": "r²SCAN", "starting_structure": "a calculated one from the Materials Project"}, "values": {"replaces": "Al", "heat_of_solution_from_its_element_eV": 0.66, "chemical_potential_of_the_replaced_atom_for_that_heat_from_its_element_eV": -0.69, "heat_of_solution_at_saturation_eV": 0.81, "change_of_volume_Å3_per_solute_atom": 0.8, "solute_moment_μB": 1.9}, "ground_state": {"method": "r²SCAN", "program": "dft", "energy_above_hull_meV_per_atom": 0, "magnetic_order": "none"}, "notes_on_the_results": {"notes": ["Its heat of solution on Al is 0.66 eV, counted from bcc V (space group Im-3m). That is for the growth of the host that favours the solute most, with a chemical potential, counted from the element at 0 K, of −0.69 eV for Al, in equilibrium with solid Cu₁₀Al₃ (structure by analogy). The heat would be 0.68 eV on Cu2 and 0.74 eV on Cu1, in the growth that favours each. So those differences needn't be site preferences. The V prefers the site of Al to that of Cu2 by 0.05 eV where the host is grown poorest in Al, and the site of Cu2 to that of Al by 0.08 eV where it is poorest in Cu. At saturation the heat on Al is 0.81 eV, with chemical potentials, counted from the elements at 0 K, of −0.14 eV for V and −0.69 eV for Al, in equilibrium with solid Cu₁₀Al₃ (structure by analogy) and solid V₃Al from our own calculations. That heat depends on how stable solid Cu₁₀Al₃ and solid V₃Al really are, for which only a predicted structure was used. The higher the heat at saturation, the less dissolves.", "With the V on Al, relaxing moves the nearest atoms: 12 Cu by 0.02 Å outwards on average. The V ends 0.02 Å off the site, and as nearest neighbours has 12 Cu at 2.57 to 2.61 Å. By the cell's stress and the host's bulk modulus, each atom of V would swell the crystal by 0.8 Å³, or 7% of a mean atom's volume. The V has a moment of 1.85 μB. A real solute's may fluctuate or be screened, which this calculation can't show, and its size and heat depend on it. The cell has a net moment of 2.08 μB, along the solute's.", "On Cu2 the V would change the volume by +4.6 Å³, has a moment of 1.79 μB, and has 8 Cu at 2.58 to 2.62 Å and 4 Al at 2.64 Å. On Cu1 it would change the volume by +4.8 Å³, has a moment of 1.77 μB, and has 8 Cu at 2.57 to 2.65 Å and 4 Al at 2.62 to 2.65 Å.", "No site between the atoms was calculated. Each cell was relaxed again after the V had been pushed 0.3 Å off its place, so that no symmetry could hold it. That gained no more than 0.02 eV. A lower form may still have been missed. Zero-point motion and the entropy of vibrations are left out."]}, "run_times": {"this_property": ["Choice of a supercell: 3 s on 16 vCPUs (AMD EPYC).", "r²SCAN single point (8 atoms, 1,728 k-points): 33 s on 4 vCPUs (Intel Xeon 6975P-C).", "r²SCAN single point, 7 runs: from 13 s (8 atoms, 1,728 k-points) to 12 min (64 atoms, 6×6×6 k-mesh, spin-polarised) on 16 vCPUs (AMD EPYC), summing to 30 min.", "r²SCAN single point (64 atoms, 6×6×6 k-mesh, spin-polarised): 6.3 min on 32 vCPUs (AMD EPYC).", "r²SCAN relaxation in a fixed cell, 12 runs (64 atoms, 3×3×3 k-mesh): from 72 s (4 steps) to 5.4 min (spin-polarised, 5 steps) on 16 vCPUs (AMD EPYC), summing to 31 min.", "Together these used 20 vCPU-hours.", "Its runs, timed or not, include those on the perfect crystal, but not any shared ones behind its elements' energies and its competing phases."]}}